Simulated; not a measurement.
{"formula": "Mg2TaN3", "space_group": "C2/m", "property": "point defect", "of": {"defect": "Cr on Mg's site", "site": ["Mg", "2d", 0, 0.5, 0.5]}, "method": {"name": "r²SCAN supercell at one k-point, searched from several starting structures in PBEsol, corrected for its size, and set against HSE06's band edges", "program": "VASP 6.6.1, with our DFT code for the band edges and the permittivity, and pydefect 0.10.1 for the correction", "known_error": "Twenty-nine levels of Ti to Cu, nearly all in tetrahedral semiconductors, were 0.2 eV from measured ones on average, but both in gaps of over 3.5 eV were 0.8 too high; formation energies were 0.5 eV off for Schottky and Frenkel pairs, nearly all in halides, and a like calculation of neutral oxygen vacancies was 0.8 eV off."}, "notes": ["The remaining notes are on the crystal's structure and ground state.", "The gap in r²SCAN is typically 20 to 30% too narrow, by our tests."], "caution": "Some of these results are doubtful; see the notes after them.", "values": {"host_band_gap_eV": 2.13, "stable_charges": [4, 3, 2, 1, 0], "further_charges_may_be_stable": true, "transition_levels": [{"charges": "+4/+3", "above_valence_band_eV": 0.22, "below_conduction_band_eV": 1.91}, {"charges": "+3/+2", "above_valence_band_eV": 0.37, "below_conduction_band_eV": 1.76}, {"charges": "+2/+1", "above_valence_band_eV": 0.47, "below_conduction_band_eV": 1.66}, {"charges": "+1/0", "above_valence_band_eV": null, "below_conduction_band_eV": null}], "formation_energy_with_fermi_level_at_valence_band_top_eV": {"+4": -2.93, "+3": -2.71, "+2": -2.34, "+1": -1.87, "0": null}, "formation_energy_with_fermi_level_in_mid_gap_eV": -0.8, "growth_for_these_energies": {"favours_the_defect": "most", "chemical_potentials_from_elements_at_0_K_eV": {"Cr": 0.0, "Mg": -0.76}, "in_equilibrium_with": ["solid CrN from the Materials Project", "solid MgTa₂N₃ from the Materials Project"]}, "unpaired_electrons": {"+4": 0, "+3": 1, "+2": 2, "+1": 3}, "capture_of_a_carrier": {"charge_before": 2, "captures": "electron", "zero_phonon_line_eV": 1.66, "relaxation_energy_eV": 0.49, "mean_phonon_energy_meV": 69, "huang_rhys_factor": 7.2, "classical_barrier_to_nonradiative_capture_eV": 0.69, "emission_peak_if_radiative_eV": 1.17, "emission_width_at_300_K_eV": 0.46}}, "structure": {"cell": {"a": 5.35, "b": 9.251, "c": 5.351, "beta": 109.64}, "sites": [["Mg", "2a", 0, 0, 0], ["Mg", "2d", 0, 0.5, 0.5], ["Mg", "4g", 0, 0.3372, 0], ["Ta", "4h", 0, 0.168, 0.5], ["N", "4i", 0.2308, 0, 0.7377], ["N", "8j", 0.2479, 0.1743, 0.2672]], "relaxed_in": "r²SCAN", "starting_structure": "a guess, made by putting other elements into another crystal's structure, and relaxing or resizing it with learned potentials"}, "ground_state": {"method": "r²SCAN", "program": "our DFT code", "energy_above_hull_meV_per_atom": 0, "magnetic_order": "none"}, "notes_on_the_results": {"notes": ["Charges from +4 to 0 were calculated, in a supercell of 96 atoms whose images lie 10.7 Å apart. There, at one mean-value k-point, away from Γ, VASP relaxed 32 defect structures with PBEsol, and then, with r²SCAN, the best at each charge that the defect held. A relaxation stops, often at its first step in the second functional, once it is predicted to gain under 4 meV more in the first or 8 meV in the second, and that gain is counted. One that runs out of steps may have up to 50 meV left. The size correction (after Kumagai and Oba) uses a static permittivity of 22 to 81 by axis. Of three sites it is on the one that is lowest at a charge of +4, by 0.09 and 0.15 eV in PBEsol. Its other charges were started only there, and on another site its levels may differ.", "Aligned by the mean electrostatic potential, HSE06's valence-band top lies 0.52 eV below r²SCAN's, and its conduction-band bottom 0.08 eV above r²SCAN's, whose gap is 1.54 eV with the supercell's settings. These values leave out spin–orbit coupling, which narrows the ground state's gap by 0.03 eV. Unless it is said below, a deep level stays put while those edges move, so its depth changes by that edge's shift.", "The level (+1/0) isn't given: a further electron may well be held like the one before it, but this method can't show how deeply. It isn't known whether the defect can turn negative.", "At a charge of +4, it has 6 N at 1.79 to 2.39 Å, where Mg had 6 N at 2.21 Å, and lies 0.3 Å off the site. At a charge of +3, with one unpaired electron and 76% of the atoms' spin on one Cr, it has 6 N at 1.74 to 2.39 Å, where Mg had 6 N at 2.21 Å. At a charge of +2, with two unpaired electrons and 87% of the atoms' spin on one Cr, it has 6 N at 2.02 to 2.15 Å, where Mg had 6 N at 2.21 Å. At a charge of +1, with three unpaired electrons and 96% of the atoms' spin on one Cr, it has 6 N at 2.14 Å, where Mg had 6 N at 2.21 Å.", "At a charge of +2 the defect can capture an electron from the conduction-band bottom, which frees 1.66 eV. The atoms then move, by 1.3 amu^½ Å in mass-weighted distance, and give 0.49 eV to phonons, so the emission peaks at 1.17 eV. Of that relaxation, 0.21 eV is the correction for the cell's size, mostly for the ions' polarisation beyond it. The motion and its forces are only those within the cell. By the forces that set off that motion, the phonons' mean energy is 69 meV, and so the Huang–Rhys factor is 7.2. That makes the band 0.43 eV wide at half its height in the cold, and 0.46 eV at 300 K. The two states' parabolas cross 0.69 eV up, which is the classical barrier to capture without light. Any error in HSE06's gap passes into these energies. Stiff modes rule the phonons' mean energy, so the Huang–Rhys factor is a lower bound. This isn't the light of a transition within Cr's own d or f shells, which wasn't calculated. In our tests in GaN, this method's emission peaks were 0.15 to 0.9 eV too low.", "Where Cr has a partly filled d or f shell, its levels are less sure, since r²SCAN misplaces such a shell. That near the valence-band top, and at so high a charge, (+4/+3) may not lie in the gap at all, given the error of the correction for the cell's size.", "These further numbers aren't settled. By r²SCAN's own states, at +4, +3, +2, +1 and 0, (+1/0) lies 0.21 eV inside the conduction band. A carrier in a wide orbital is counted from its band edge there, and moves with it from r²SCAN to HSE06. The energy of so spread an electron depends on the cell. At its one k-point, the perfect crystal's lowest empty level lies 0.37 eV above the conduction-band bottom.", "These numbers aren't settled, and are only for information. With the Fermi level at the valence-band top, the formation energy came out at 0.26 eV or less at a charge of 0. A bound isn't a run's energy, but that of the next charge with a weakly bound carrier added.", "N₂ is taken as no richer than at 1000 K and 1 bar, and all else is at 0 K. With the Fermi level less than 1.87 eV above the valence-band top its energy is below zero, so it would form until it had pushed the Fermi level back.", "The level (+4/+3) lies inside r²SCAN's own valence band, and would leave the gap if it moved with that edge to HSE06's. The level (+3/+2) lies inside r²SCAN's own valence band, and would leave the gap if it moved with that edge to HSE06's. The level (+2/+1) lies inside r²SCAN's own valence band, and would leave the gap if it moved with that edge to HSE06's. The charges +3 and +2 are stable by 0.07 eV at most, which is within this method's error, so they may not all be stable. Only the nearest neighbours are listed, so longer bonds may be left out."]}, "run_times": {"this_property": ["Our DFT code, r²SCAN single point (12 atoms, 84 k-points): 6 s on 4 vCPUs (AMD EPYC).", "Our DFT code, HSE06 single point with band energies (12 atoms, 84 k-points, bands at 2 k-points): 51 s on 16 vCPUs (AMD EPYC).", "Our DFT code, r²SCAN single point with band energies (12 atoms, 180 k-points, bands at 4 k-points): 6 s on 4 vCPUs (AMD EPYC).", "Our DFT code, r²SCAN DFPT Γ-point phonons, permittivity and Born charges with their ground state (12 atoms, 5×5×5 k-mesh, further k-points of its own for the field's response): 26 s on 16 vCPUs (AMD EPYC).", "pydefect, finite-size charge corrections, 31 runs: 2 to 4 s each on 4 vCPUs, summing to 84 s.", "Its runs, timed or not, include those on the perfect crystal, and any on an element, but not those behind its hull of competing phases."]}}